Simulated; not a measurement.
{"material": "amorphous SiO₂/largely crystalline HfO₂ with an oxide layer of 75% Sr and 25% Eu", "family": "dipole layers between amorphous silica and largely crystalline hafnia", "design": {"dopant": "Eu", "codopant": "Sr", "share": 75}, "added_cations_1e14_per_cm2": {"Eu": 1.81, "Sr": 5.44}, "method": "Learned potentials made this structure. NEP89 quenched the two films, and PET-MAD relaxed them, and then, with every mass set to 25 u, melted the middle of the stack at 5000 K, held it at 3200 K for 4.5 ps, cooled it to 1400 K in 9 ps and then to 100 K, and relaxed it. r²SCAN in VASP at 420 eV (PAW, Γ point, dipole correction) then relaxed it for up to 12 steps, towards 0.12 eV/Å. Atoms tagged 0 stayed where the potentials put them, and those tagged 2 moved as one body. A threshold shift is the vacuum step of a blank, which is the same stack with a layer of HfO₂, less this stack's. The learned potential is poor for open 4f shells, so it melted Y in place of Eu, and only the DFT relaxation tells the two apart. There Eu is trivalent, with its 4f electrons held in the core, so their levels are left out of the gap. Our DFT code has no PAW file of Eu, Gd or Yb with 4f in the core, so VASP calculated these cells. The undoped ones are our DFT code's.", "check_against_measurements": "This method missed its check: for six elements, differences between mean shifts were 0.32 V off, where 0.25 was allowed and predicting no change gives 0.44. That supports a large change's direction, and not its size. The other quantities are unchecked. No measured shift was compared for Eu. Measured with Sr alone, in other stacks: the most negative of five caps of unknown dose (Kirsch et al., Applied Physics Letters, 2008), whose shifts were 0.25 to 0.6 V in size (Sivasubramani et al., VLSI Symposium 2007).", "limits": "There is no silicon channel, gate metal or fixed charge, and the layer was put at the interface by hand. The potentials have no explicit long-range electrostatics. PET-MAD's energies favour large dipoles more than r²SCAN's do, so it probably exaggerates differences between layers. The slab's free faces can set its gap. The melt's height is fixed by an assumed volume for each oxide, which the added thickness mostly repeats.", "note": "This is one small glass. Its step scatters from glass to glass by 0.6 to 1.2 V, depending on the layer, so only the mean of many is a prediction. A state's shares are of its weight inside VASP's PAW spheres, and another division would give other shares.", "zero_of_the_shifts": "The blank only adds HfO₂ to HfO₂, which should shift nothing, yet its vacuum step lies 0.26 ± 0.05 V from that of the stack with no layer, for an unknown cause. So the zero of these shifts is unsure by about that much, and those from the blank were mostly more negative than the measured ones.", "threshold_shift_of_all_cells_V": {"mean": -1.008, "standard_error": 0.083, "cells": 128, "mean_from_the_stack_with_no_layer": -0.743}, "r2SCAN": {"vacuum_step_hafnia_less_silica_eV": -0.955, "slab_gap_eV": 4.055, "highest_filled_state_shares": {"O": 0.95, "Si": 0.0, "Hf": 0.05, "Eu": 0.0, "Sr": 0.0}, "lowest_empty_state_shares": {"O": 0.36, "Si": 0.04, "Hf": 0.16, "Eu": 0.18, "Sr": 0.26}, "threshold_shift_V": -0.886, "largest_force_left_eV_per_angstrom": 0.063, "dopants": {"Eu": {"effective_coordination_number": 5.42, "oxygen_bond_angstrom": 2.321, "share_of_its_oxygens_on_Si": 0.58, "share_of_its_oxygens_on_Hf": 0.42}, "Sr": {"effective_coordination_number": 4.78, "oxygen_bond_angstrom": 2.527, "share_of_its_oxygens_on_Si": 0.33, "share_of_its_oxygens_on_Hf": 0.67}}, "Si_O_Si_bridges": 46, "oxygens_on_one_Si": 6, "O_O_bonds": 0}, "structure_from_the_learned_potentials": {"cell_angstrom": [10.5, 10.5, 29.0], "elements": "O Si O Si O O Si Si O Si O Si O O O O Si O O O O Si Si O O O Si O O O O O Si O O O O Si O O O O Si O O Si Si Si O O O Si O O Si O O O O O O Si Si O O O O O Si Si Si Si O Hf O O Hf O O O Hf Hf O O O Hf O Hf O Hf O O Hf O O O O Hf O O O O O Hf Hf O O Hf Hf O O Hf Hf O Hf O O Hf O O O O O O O O Hf O Hf O Hf O O O O O O Hf O O O Hf Hf Hf Eu O Sr O O Sr Sr Eu O O O O Sr O O Sr Sr", "tags": "00111000011111000101011110011001010101110110101111110011011000000000001111222222211212111121222212111111212122222222212111122221112212121111211111111111111111111", "positions_angstrom": [[10.264, 2.8, 5.317], [2.263, 7.018, 6.861], [4.245, 5.651, 12.652], [8.126, 0.57, 13.346], [3.984, 7.224, 10.636], [3.798, 2.827, 8.106], [10.419, 5.594, 7.357], [8.931, 3.667, 5.826], [3.517, 6.931, 5.858], [4.918, 6.996, 11.93], [4.163, 3.064, 13.194], [3.599, 2.518, 9.674], [4.865, 0.575, 12.664], [5.921, 9.713, 10.711], [2.628, 7.058, 8.442], [5.298, 7.05, 7.682], [6.586, 6.3, 8.274], [9.462, 10.378, 13.916], [7.691, 7.498, 8.339], [8.863, 6.489, 10.432], [1.378, 5.684, 6.678], [1.256, 1.694, 11.427], [5.652, 9.729, 12.312], [6.312, 4.239, 12.118], [0.571, 0.307, 10.905], [4.754, 1.205, 6.165], [3.985, 2.627, 6.502], [6.801, 1.599, 9.798], [3.607, 1.08, 14.894], [5.816, 10.239, 8.136], [1.142, 0.468, 5.947], [4.838, 8.394, 12.815], [9.658, 3.0, 8.387], [4.297, 1.076, 9.91], [2.437, 2.69, 5.954], [2.281, 1.191, 12.642], [10.167, 6.987, 8.133], [7.378, 5.379, 11.195], [4.202, 3.702, 10.622], [8.226, 1.49, 11.977], [7.506, 3.908, 5.04], [1.639, 8.479, 10.456], [5.732, 0.396, 9.612], [3.308, 9.922, 7.257], [0.329, 2.869, 11.971], [5.055, 7.336, 6.095], [0.605, 9.574, 9.859], [9.051, 7.513, 9.199], [6.469, 5.638, 9.753], [9.362, 2.075, 9.654], [9.583, 8.932, 9.796], [4.7, 4.145, 12.098], [1.452, 8.335, 6.353], [1.031, 9.946, 8.354], [2.448, 7.103, 10.057], [2.076, 2.324, 10.155], [5.306, 8.948, 5.871], [1.604, 5.886, 10.667], [6.543, 6.777, 11.914], [5.923, 6.235, 5.229], [10.247, 4.506, 8.539], [1.723, 9.815, 6.932], [6.281, 4.722, 5.801], [6.855, 5.044, 7.29], [4.933, 3.802, 5.873], [8.547, 2.899, 7.208], [9.44, 5.187, 6.136], [0.447, 2.175, 7.802], [0.943, 2.064, 6.232], [4.836, 10.209, 6.83], [3.722, 1.489, 13.358], [8.039, 2.27, 10.586], [8.623, 5.32, 12.445], [4.043, 9.093, 18.19], [0.554, 6.472, 23.897], [0.548, 8.914, 23.959], [9.303, 2.526, 23.536], [2.299, 6.522, 21.938], [4.049, 6.471, 23.896], [2.3, 1.274, 21.954], [2.299, 7.768, 23.528], [3.619, 4.211, 18.749], [0.357, 4.949, 16.42], [9.3, 9.246, 22.145], [3.828, 8.143, 16.514], [5.802, 2.526, 23.536], [3.932, 7.645, 19.776], [5.914, 1.221, 19.832], [3.272, 0.526, 17.744], [1.886, 7.095, 19.68], [5.797, 6.526, 21.938], [2.186, 2.738, 19.07], [0.552, 5.109, 22.42], [2.3, 3.992, 22.139], [7.551, 8.914, 23.96], [0.551, 3.671, 23.955], [8.533, 5.415, 17.982], [9.3, 7.77, 23.529], [0.418, 7.696, 15.373], [5.091, 2.751, 18.768], [7.538, 0.021, 20.324], [4.245, 5.154, 20.376], [4.141, 0.166, 20.282], [9.208, 6.249, 19.762], [4.05, 10.361, 22.436], [7.387, 5.187, 20.274], [9.303, 6.522, 21.942], [1.008, 3.257, 17.247], [7.552, 10.362, 22.439], [5.802, 3.997, 22.141], [7.552, 1.229, 23.913], [2.301, 2.524, 23.537], [0.55, 10.361, 22.437], [9.304, 3.992, 22.137], [7.554, 5.108, 22.418], [0.554, 1.227, 23.913], [4.049, 8.912, 23.957], [9.289, 1.342, 19.751], [4.052, 1.226, 23.912], [7.527, 2.49, 19.625], [7.777, 7.713, 19.91], [3.192, 3.636, 16.774], [6.848, 3.128, 16.622], [5.802, 9.25, 22.149], [7.554, 3.671, 23.951], [5.801, 1.278, 21.954], [5.8, 7.768, 23.528], [9.938, 2.702, 18.428], [7.621, 9.184, 18.56], [0.495, 0.356, 20.31], [4.05, 5.108, 22.42], [2.3, 9.247, 22.146], [5.542, 5.364, 18.15], [9.301, 1.273, 21.956], [2.117, 9.109, 19.023], [7.549, 6.474, 23.891], [5.987, 0.126, 18.083], [2.317, 0.722, 19.587], [0.544, 5.558, 20.358], [10.464, 7.291, 18.565], [4.05, 3.669, 23.953], [7.106, 4.033, 18.357], [9.624, 6.721, 16.525], [5.727, 6.65, 19.834], [4.665, 1.881, 16.644], [0.616, 1.842, 16.028], [8.771, 1.338, 16.343], [7.41, 1.53, 14.405], [9.073, 0.065, 18.27], [2.373, 6.273, 15.877], [8.758, 7.694, 13.23], [10.323, 4.766, 11.061], [8.216, 8.258, 16.919], [5.872, 8.091, 18.338], [8.127, 3.904, 10.517], [8.213, 6.226, 15.166], [6.164, 7.056, 16.242], [7.13, 9.736, 13.018], [2.463, 5.827, 18.297], [7.726, 3.972, 14.219], [1.274, 10.269, 15.016]]}, "structure_after_r2SCAN": {"cell_angstrom": [10.5, 10.5, 29.0], "elements": "O Si O Si O O Si Si O Si O Si O O O O Si O O O O Si Si O O O Si O O O O O Si O O O O Si O O O O Si O O Si Si Si O O O Si O O Si O O O O O O Si Si O O O O O Si Si Si Si O Hf O O Hf O O O Hf Hf O O O Hf O Hf O Hf O O Hf O O O O Hf O O O O O Hf Hf O O Hf Hf O O Hf Hf O Hf O O Hf O O O O O O O O Hf O Hf O Hf O O O O O O Hf O O O Hf Hf Hf Eu O Sr O O Sr Sr Eu O O O O Sr O O Sr Sr", "tags": "00111000011111000101011110011001010101110110101111110011011000000000001111222222211212111121222212111111212122222222212111122221112212121111211111111111111111111", "positions_angstrom": [[10.264, 2.8, 5.317], [2.263, 7.018, 6.861], [4.252, 5.718, 12.58], [8.008, 0.791, 13.377], [4.027, 7.34, 10.602], [3.798, 2.827, 8.106], [10.419, 5.594, 7.357], [8.931, 3.667, 5.826], [3.517, 6.931, 5.858], [4.946, 7.064, 11.894], [4.143, 3.138, 13.178], [3.566, 2.526, 9.667], [4.795, 0.611, 12.73], [5.944, 9.806, 10.754], [2.628, 7.058, 8.442], [5.298, 7.05, 7.682], [6.586, 6.3, 8.274], [9.316, 10.699, 14.09], [7.691, 7.498, 8.339], [8.825, 6.466, 10.413], [1.378, 5.684, 6.678], [1.214, 1.711, 11.379], [5.634, 9.813, 12.348], [6.299, 4.311, 12.082], [0.536, 0.323, 10.871], [4.754, 1.205, 6.165], [3.985, 2.627, 6.502], [6.746, 1.684, 9.746], [3.378, 1.243, 14.867], [5.816, 10.239, 8.136], [1.142, 0.468, 5.947], [4.867, 8.435, 12.838], [9.658, 3.0, 8.387], [4.255, 1.075, 9.905], [2.437, 2.69, 5.954], [2.279, 1.249, 12.538], [10.167, 6.987, 8.133], [7.405, 5.445, 11.184], [4.176, 3.711, 10.605], [8.166, 1.473, 11.902], [7.506, 3.908, 5.04], [1.683, 8.532, 10.448], [5.715, 0.438, 9.604], [3.308, 9.922, 7.257], [0.273, 2.839, 11.981], [5.055, 7.336, 6.095], [0.604, 9.579, 9.853], [9.047, 7.504, 9.199], [6.454, 5.654, 9.75], [9.324, 2.091, 9.645], [9.599, 8.905, 9.81], [4.692, 4.2, 12.058], [1.452, 8.335, 6.353], [1.031, 9.946, 8.354], [2.488, 7.157, 10.059], [2.024, 2.374, 10.113], [5.306, 8.948, 5.871], [1.673, 5.955, 10.733], [6.563, 6.857, 11.868], [5.923, 6.235, 5.229], [10.247, 4.506, 8.539], [1.723, 9.815, 6.932], [6.281, 4.722, 5.801], [6.855, 5.044, 7.29], [4.933, 3.802, 5.873], [8.547, 2.899, 7.208], [9.44, 5.187, 6.136], [0.447, 2.175, 7.802], [0.943, 2.064, 6.232], [4.836, 10.209, 6.83], [3.648, 1.572, 13.33], [7.996, 2.321, 10.561], [8.602, 5.411, 12.506], [3.321, 9.572, 18.151], [-0.171, 6.976, 23.844], [-0.176, 9.418, 23.906], [8.578, 3.03, 23.483], [1.575, 7.025, 21.886], [3.324, 6.975, 23.843], [1.576, 1.778, 21.902], [1.575, 8.271, 23.475], [2.977, 4.701, 18.71], [-0.334, 5.328, 16.432], [8.575, 9.75, 22.093], [2.998, 8.719, 16.436], [5.078, 3.03, 23.484], [3.229, 8.127, 19.718], [5.224, 1.697, 19.813], [2.544, 0.983, 17.691], [1.187, 7.569, 19.655], [5.072, 7.029, 21.885], [1.578, 3.215, 19.055], [-0.172, 5.612, 22.368], [1.576, 4.496, 22.086], [6.826, 9.418, 23.908], [-0.174, 4.174, 23.902], [7.892, 5.814, 17.984], [8.576, 8.274, 23.476], [-0.244, 7.948, 15.329], [4.46, 3.267, 18.795], [6.801, 0.47, 20.286], [3.537, 5.659, 20.333], [3.429, 0.659, 20.229], [8.49, 6.73, 19.74], [3.326, 10.864, 22.384], [6.67, 5.66, 20.228], [8.578, 7.026, 21.889], [0.414, 3.686, 17.264], [6.827, 10.866, 22.386], [5.077, 4.5, 22.089], [6.827, 1.732, 23.861], [1.576, 3.028, 23.484], [-0.174, 10.864, 22.385], [8.58, 4.496, 22.084], [6.829, 5.612, 22.365], [-0.171, 1.731, 23.86], [3.324, 9.416, 23.904], [8.586, 1.76, 19.719], [3.327, 1.73, 23.859], [6.87, 2.933, 19.583], [7.018, 8.167, 19.845], [2.565, 4.14, 16.747], [6.241, 3.516, 16.623], [5.077, 9.754, 22.096], [6.83, 4.175, 23.899], [5.076, 1.782, 21.902], [5.075, 8.272, 23.475], [9.354, 3.024, 18.387], [6.866, 9.632, 18.512], [-0.202, 0.828, 20.283], [3.326, 5.612, 22.367], [1.575, 9.75, 22.093], [4.865, 5.828, 18.097], [8.577, 1.777, 21.903], [1.402, 9.581, 18.992], [6.824, 6.977, 23.839], [5.253, 0.598, 18.065], [1.61, 1.191, 19.543], [-0.179, 6.05, 20.322], [9.753, 7.757, 18.543], [3.325, 4.173, 23.9], [6.418, 4.478, 18.344], [8.954, 7.115, 16.564], [5.013, 7.124, 19.762], [4.119, 2.358, 16.624], [0.193, 2.248, 16.056], [8.397, 1.612, 16.295], [7.212, 1.854, 14.276], [8.358, 0.448, 18.286], [1.716, 6.643, 15.884], [8.658, 7.865, 13.289], [10.356, 4.798, 11.14], [7.536, 8.677, 16.913], [5.13, 8.54, 18.221], [8.131, 3.948, 10.54], [7.601, 6.63, 15.162], [5.527, 7.626, 16.025], [7.064, 9.889, 13.127], [1.765, 6.287, 18.292], [7.406, 4.324, 14.325], [1.078, 10.592, 15.294]]}, "run_times": ["melt and quench of 2 cells with the learned potential PET-MAD, 64 runs (161 atoms): 1,931 to 5,747 s each on 4 vCPUs (AMD EPYC, Intel Xeon).", "r²SCAN relaxation in VASP, 128 runs (161 atoms): 1,063 to 5,224 s each on 16 vCPUs (AMD EPYC, Intel Xeon).", "HSE06 single point in VASP, 4 runs (161 atoms): 1,303 to 2,457 s each on 16 vCPUs (AMD EPYC, Intel Xeon)."]}